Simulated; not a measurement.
{"formula": "KSbPo2", "space_group": "C2/c", "property": "spin–orbit splittings at the band edges", "method": {"name": "r²SCAN with spin–orbit coupling", "program": "dft", "known_error": "In our tests on 11 semiconductors with no atom heavier than tellurium, r²SCAN's split-off energies were typically 5% under the measured ones (in Carrier and Wei, arXiv:cond-mat/0403409), while its gaps are usually too narrow, and its spin splittings have had only one test against measurement (Sakano et al., arXiv:1205.3005)."}, "notes": ["The bands, and so the gap, were made self-consistent with spin–orbit coupling, with no atom moved.", "The crystal has an inversion, which with time reversal keeps every level twofold, so no band's spins are split.", "Coordinates of k are in the reciprocal axes of the conventional cell.", "The remaining notes are on the crystal's structure and ground state.", "Nearly all the compounds of Po from which the hull is built are copies of like elements' compounds, so a missing competing phase is likelier than usual.", "The ground state's two gaps alone don't show whether spin–orbit coupling has inverted the bands.", "Without spin–orbit coupling, the gap in r²SCAN+rVV10 of a compound of Pb, Bi or Po can be far wider than the real one, as it is in PbTe and Bi₂Te₃.", "With spin–orbit coupling a gap in r²SCAN+rVV10 is usually too narrow, unless the bands are inverted, so it needn't be nearer the real one than the gap without."], "caution": "Some of these results are doubtful; see the notes after them.", "structure": {"cell": {"a": 9.066, "b": 10.508, "c": 7.928, "beta": 120.45}, "sites": [["K", "4e", 0, 0.1643, 0.25], ["Sb", "4e", 0, 0.579, 0.25], ["Po", "8f", 0.239, 0.4113, 0.2167]], "relaxed_in": "r²SCAN+rVV10", "starting_structure": "a guess, made by putting other elements into another crystal's structure, with its cell estimated from like compounds, by learned potentials and a fit to DFT's volumes"}, "values": {"r²SCAN_gap_without_the_coupling_eV": 0.65, "r²SCAN_gap_with_the_coupling_eV": 0.32, "valence_top_at": "near k = (0.01, 0.01, −0.21)", "conduction_bottom_at": "near k = (0.88, 0, −0.64)", "valence_spin_splitting_meV": 0, "valence_spin_splitting_coefficient_α_eV_Å": 0, "conduction_spin_splitting_meV": 0, "conduction_spin_splitting_coefficient_α_eV_Å": 0}, "ground_state": {"method": "r²SCAN+rVV10", "program": "dft", "energy_above_hull_meV_per_atom": 48, "magnetic_order": "none"}, "notes_on_the_results": {"notes": ["In so narrow a gap the coupling may have inverted the bands, which this calculation doesn't check.", "Without the coupling, neither edge is a threefold level that lies clear of the other bands, so no split-off energy is given.", "The remaining notes are on the crystal's structure and ground state.", "Another structure of this formula, one built by analogy with a form of NaSbTe₂, in space group R-3m, lies 21 meV per atom below the crystal."]}, "run_times": {"this_property": ["r²SCAN single point, 2 runs (8 atoms): 15 s (36 k-points) and 38 s (120 k-points) on 4 vCPUs (Intel Xeon).", "r²SCAN single point with band energies (8 atoms, 80 k-points, bands at 130 k-points): 23 s on 16 vCPUs (Intel Xeon).", "r²SCAN single point with band energies, 2 runs (8 atoms, 80 k-points): 29 s (bands at 11 k-points) and 45 s (bands at 49 k-points) on 4 vCPUs (Intel Xeon).", "r²SCAN+SOC single point with band energies (8 atoms, 48 k-points, with a search for the band edges over many further k-points): 15 min on 16 vCPUs (Intel Xeon).", "Together these used 4.2 vCPU-hours."]}}